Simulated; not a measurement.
{"formula": "NaCu2HgF8", "space_group": "I422", "property": "magnetic ground state among collinear orders", "method": {"name": "r²SCAN", "program": "dft", "known_error": "On oxides and halides that come out as metals without a U in our tests, it told rightly whether a magnet has a net moment or is an antiferromagnet in 25 of 44, and gave moments to 32 of 38 that have no magnetic order. Its competing phases and elements may have used any of our builds. Put on one zero, their energies agreed within 0.13 meV per atom in nine of ten, but about one magnetic run in fifty ended in another state."}, "notes": ["The moments are spins alone, and a site's is that within a sphere whose radius is about 0.4 of its atom's shortest bond.", "The values with spin–orbit coupling rest on a further run, with no atom moved and the spins started along c. All the others leave it out.", "The polarisation is averaged over about 0.1 eV.", "Without a U, r²SCAN can turn an insulating oxide or halide with moments into a metal.", "r²SCAN can give a metal moments that are too large, or that the real one lacks, and can choose the wrong order."], "caution": "Some of these results are doubtful; see the notes after them.", "values": {"magnetic_order": "ferromagnetic", "kind_of_order_is_decided_in_this_method": true, "net_moment_μB_per_formula_unit": 1.0, "magnetisation_T": 0.078, "site_moments_μB": {"Cu": 0.4}, "spin_polarisation_at_fermi_level_percent": 100, "whole_band_gap_of_the_insulating_spin_eV": 1.97, "with_spin_orbit": {"sizes_of_spin_moments_μB": {"Cu": 0.4}, "net_spin_moment_μB_per_formula_unit": 1.0}, "without_it_on_the_same_k_points": {"sizes_of_spin_moments_μB": {"Cu": 0.4}, "net_spin_moment_μB_per_formula_unit": 1.0}, "list_of_orders": [{"order": "parallel spins", "energy_meV_per_magnetic_atom": 0}, {"order": "spins opposed in all of the Cu–Cu pairs at 3.82 Å, all at 5.09 Å and none at 5.40 Å", "energy_meV_per_magnetic_atom": 6.8}, {"order": "spins opposed in half of the Cu–Cu pairs at 3.82 Å, none at 5.09 Å and half at 5.40 Å", "energy_meV_per_magnetic_atom": 7.4}, {"order": "spins opposed in half of the Cu–Cu pairs at 3.82 Å, half at 5.09 Å and half at 5.40 Å", "energy_meV_per_magnetic_atom": 10.7}]}, "structure": {"cell": {"a": 5.401, "c": 10.186}, "sites": [["Na", "2a", 0, 0, 0], ["Cu", "4d", 0, 0.5, 0.25], ["Hg", "2b", 0, 0, 0.5], ["F", "16k", 0.1707, 0.3279, 0.6259]], "relaxed_in": "r²SCAN", "starting_structure": "a calculated one, made by putting other elements into a structure from the Materials Project or the Crystallography Open Database and relaxing it with the learned potential PET-OMat"}, "ground_state": {"method": "r²SCAN", "program": "dft", "energy_above_hull_meV_per_atom": 31}, "notes_on_the_results": {"notes": ["By their coarse meshes of k-points, the list's energies can be several meV off.", "This is the lowest state found from ten collinear starts. The list's distances and energies, per Cu, are from rougher runs with fewer k-points, on the structure relaxed from parallel spins. With the two compared states relaxed and with the full k-points, the best other state lies 7.9 meV per Cu higher. The list leaves out further states, from +12.1 up.", "The ground state's Fermi level lies about 0.2 eV above a gap of about 0.6 eV, with 1 electron between them for every 12 atoms, and about 0.3 eV below a gap of about 0.9 eV, with 1 hole between them for every 12 atoms. It is a half-metal, with its gap in the minority spin."]}}